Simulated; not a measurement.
{"formula": "NdMoBO6", "space_group": "P2_1/c", "property": "orbital make-up of the electronic states", "method": {"name": "r²SCAN, with Löwdin's projections of the states", "program": "our DFT code", "known_error": "In our tests on 61 crystals, our DFT code and VASP agreed within 0.05 eV on a centre and 1 point on a share nine times in ten, but another choice of orbitals often changes a share by 10 to 60% of itself, and typically moves a centre by 0.1 eV, or by 0.3 for an early metal's d and 0.7 for a metal's p."}, "notes": ["Our DFT code projects the states on free atoms' orbitals, made orthogonal by Löwdin's method, and our own script averages over energy, so counts and shares are approximate.", "A shell's centre is the mean energy of the middle 80% of its filled states, over all its element's atoms, and its marks are the means around their 10% and 90% points. Its count includes its share of the bonds, so a formally empty shell has one too.", "What a shell has below the lowest energy that is counted, as in the 2s bands of N, O and F, is left out, so its count can be short.", "Energies are from the valence-band top, and states are counted down to −12 eV. A shell may have gaps between its marks, so its centre is a mean and needn't be a level. Weight in a distant band can pull a mark far out, and the centre too.", "The shares of the highest filled and the lowest empty state are means over any states that are degenerate with them. Those within 0.3 eV can differ, since a flatter band nearby can outweigh that state.", "The rest of the states lies in shells that aren't named, such as most elements' outer s, or in no orbital, as between the atoms. Most metals' empty p shells aren't projected on, so their neighbours' counts and shares take in part of that weight.", "The d shell of Nd is wide enough to take in part of the neighbours' states, so its weight in the filled states can be too high.", "The remaining notes are on the crystal's structure and ground state.", "Nd is calculated as trivalent, with its 4f electrons held in the core, so their moment and levels are left out. Its PAW file is pslibrary's, regenerated with an added f projector that was set by agreement with VASP.", "The gap in r²SCAN is usually too narrow, but the 4f levels that are left out, above all Pr's and Tb's, can really lie inside a wide gap, and make the real one narrower still."], "values": {"filled_shells": {"Nd 5d": {"electrons_per_atom": 1.1, "centre_eV": -2.76, "lower_mark_eV": -4.8, "upper_mark_eV": -0.9}, "Mo 4d": {"electrons_per_atom": 3.4, "centre_eV": -3.66, "lower_mark_eV": -4.6, "upper_mark_eV": -2.4}, "B 2p": {"electrons_per_atom": 1.1, "centre_eV": -5.19, "lower_mark_eV": -8.0, "upper_mark_eV": -2.4}, "O 2p": {"electrons_per_atom": 4.8, "centre_eV": -2.2, "lower_mark_eV": -5.1, "upper_mark_eV": -0.4}}, "shares_within_0.3_eV_of_the_valence_band_top_percent": {"O 2p": 97, "Nd 5d": 1, "the rest": 2}, "shares_within_0.3_eV_of_the_conduction_band_bottom_percent": {"Mo 4d": 57, "O 2p": 32, "Nd 5d": 6, "the rest": 4}, "shares_of_the_highest_filled_state_percent": {"O 2p": 98, "the rest": 1}, "shares_of_the_lowest_empty_state_percent": {"Mo 4d": 58, "O 2p": 29, "Nd 5d": 9, "B 2p": 1, "the rest": 3}}, "structure": {"cell": {"a": 10.204, "b": 4.137, "c": 11.905, "beta": 116.6}, "sites": [["Nd", "4e", 0.1958, 0.2073, 0.0292], ["Mo", "4e", 0.3541, 0.6981, 0.8167], ["B", "4e", 0.0024, 0.6654, 0.8088], ["O", "4e", 0.0016, 0.7274, 0.4137], ["O", "4e", 0.0321, 0.1609, 0.3012], ["O", "4e", 0.2627, 0.7162, 0.4108], ["O", "4e", 0.2572, 0.7128, 0.1488], ["O", "4e", 0.3369, 0.2231, 0.2999], ["O", "4e", 0.4572, 0.2263, 0.1076]], "relaxed_in": "r²SCAN", "starting_structure": "a measured one from the Crystallography Open Database"}, "ground_state": {"method": "r²SCAN", "program": "our DFT code", "energy_above_hull_meV_per_atom": 14, "magnetic_order_without_4f_moments": "none"}, "run_times": {"this_property": ["Our DFT code, r²SCAN single point with density of states (36 atoms, 54 k-points, 504-point k-mesh for the density of states): 95 s on 16 vCPUs (AMD EPYC)."]}}